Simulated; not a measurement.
{"material": "amorphous Sr₀.₈In₀.₂O₁.₁ on 4H-SiC", "family": "amorphous insulators on GaN and silicon carbide", "design": {"channel": "4H-SiC", "host": "Sr", "guest": "In", "share": 0.2, "nitrogen": 0}, "what": "one periodic stack of amorphous Sr₀.₈In₀.₂O₁.₁ and 4H-SiC(0001), with two interfaces", "formula": "In10Sr40C120H24O67Si120", "method": "Quenched from the melt with the learned potential PET-MAD, and partly relaxed in r²SCAN with the channel's inner planes held. The barriers use this stack's line-up, HSE06 edges for the channel, and dielectric-dependent PBE0 edges for the vibrating glass. The channel is two mirrored halves, whose backs are capped with hydrogen and face each other across a gap.", "check_against_measurements": {"summary": "Barriers for holes were compared with 18 photoemission values from three groups, mostly of simple oxides on GaN. A change of insulator within one group's values was 0.63 eV off, against 1.03 eV for predicting no change, but among the metal oxides alone it was hardly better than predicting no change. Barriers for electrons failed the same check (1.6 eV off, no better than no change), and oxynitrides, the interface's own dipole and the other properties are unchecked.", "properties": {"barrier for holes": {"bar": "missed, with an error in a change of 0.63 eV, where 0.5 was allowed and predicting no change gives 1.03", "least_change_taken_as_resolved": "0.65 eV"}}, "failed": {"barrier for electrons": "an error in a change of 1.63 eV, against a bar of 0.50 and 1.60 for predicting no change"}}, "known_limit": "Against 12 measured cases on GaN and SiC, ten of this method's conduction edges were within about 0.8 eV, as often high as low. MgO's was about 3 eV too low, and that of an oxide of Al and Ti 1.5 eV too high. So a change in the barrier for electrons between insulators was no better than predicting none.", "caveats": ["By our own rule, a cell is partly crystallised if its cations' strongest Bragg peak is over half a perfect crystal's. Glassy ones have 0.15 to 0.4 of it, and some lie between.", "The hybrid's gaps of these glasses can miss those of real films by about 2 eV either way. Silica's is 9.9 eV against a measured 8.9 (Afanas'ev and Stesmans, 2000), and MgO's barriers on GaN are 2.3 eV for holes and 0.1 for electrons, against a measured 1.2 and 2.8 (Supardan and colleagues, 2019)."], "quench_ps": 13.8, "partly_crystallised": false, "strongest_bragg_peak_of_the_cations": 0.377, "barriers_ev": {"electrons": -1.267, "holes": 2.295}, "r2scan_gap_at_one_k_point_ev": 0.251, "largest_force_left_ev_angstrom": 0.07, "structure_from_learned_potential": {"lattice_angstrom": [[9.228, 5.328, 0.0], [-9.228, 5.328, 0.0], [0.0, 0.0, 51.635]], "sites_fractional": [["Si", 0.0005, 0.5041, 0.5325], ["Si", 0.1601, 0.8354, 0.5322], ["Si", 0.0036, 0.0107, 0.5321], ["Si", 0.1728, 0.3394, 0.5313], ["Si", 0.3326, 0.6702, 0.5327], ["Si", 0.334, 0.165, 0.5299], ["Si", 0.501, 0.4969, 0.5317], ["Si", 0.6693, 0.8356, 0.5327], ["Si", 0.5011, 0.0031, 0.5324], ["Si", 0.6674, 0.3344, 0.5295], ["Si", 0.8315, 0.6687, 0.5325], ["Si", 0.84, 0.1752, 0.5315], ["C", 0.1661, 0.67, 0.5192], ["C", 0.3329, 0.9978, 0.5185], ["C", 0.1705, 0.1713, 0.5181], ["C", 0.3376, 0.5056, 0.5188], ["C", 0.5016, 0.8366, 0.5197], ["C", 0.5001, 0.3326, 0.5174], ["C", 0.666, 0.6675, 0.519], ["C", 0.8341, 0.004, 0.519], ["C", 0.6681, 0.1674, 0.5185], ["C", 0.8338, 0.5027, 0.5188], ["C", 0.9967, 0.8373, 0.5189], ["C", 0.0051, 0.3397, 0.5185], ["Si", 0.1666, 0.6671, 0.4829], ["Si", 0.3331, 0.9988, 0.4825], ["Si", 0.1671, 0.1673, 0.4822], ["Si", 0.3342, 0.5013, 0.4827], ["Si", 0.5003, 0.8339, 0.4831], ["Si", 0.5001, 0.3333, 0.4818], ["Si", 0.6665, 0.6671, 0.4828], ["Si", 0.8333, 0.0004, 0.4828], ["Si", 0.6666, 0.1665, 0.4823], ["Si", 0.8334, 0.5005, 0.4825], ["Si", 0.999, 0.834, 0.4828], ["Si", 0.001, 0.3347, 0.4825], ["C", 0.1667, 0.5, 0.4699], ["C", 0.3333, 0.8333, 0.4699], ["C", 0.1667, 1.0, 0.4699], ["C", 0.3333, 0.3333, 0.4699], ["C", 0.5, 0.6667, 0.4699], ["C", 0.5, 0.1667, 0.4699], ["C", 0.6667, 0.5, 0.4699], ["C", 0.8333, 0.8333, 0.4699], ["C", 0.6667, 1.0, 0.4699], ["C", 0.8333, 0.3333, 0.4699], ["C", 0.0, 0.6667, 0.4699], ["C", 0.0, 0.1667, 0.4699], ["Si", 0.1667, 0.5, 0.4332], ["Si", 0.3333, 0.8333, 0.4332], ["Si", 0.1667, 1.0, 0.4332], ["Si", 0.3333, 0.3333, 0.4332], ["Si", 0.5, 0.6667, 0.4332], ["Si", 0.5, 0.1667, 0.4332], ["Si", 0.6667, 0.5, 0.4332], ["Si", 0.8333, 0.8333, 0.4332], ["Si", 0.6667, 1.0, 0.4332], ["Si", 0.8333, 0.3333, 0.4332], ["Si", 0.0, 0.6667, 0.4332], ["Si", 0.0, 0.1667, 0.4332], ["C", 0.1667, 0.6667, 0.421], ["C", 0.3333, 0.0, 0.421], ["C", 0.1667, 0.1667, 0.421], ["C", 0.3333, 0.5, 0.421], ["C", 0.5, 0.8333, 0.421], ["C", 0.5, 0.3333, 0.421], ["C", 0.6667, 0.6667, 0.421], ["C", 0.8333, 0.0, 0.421], ["C", 0.6667, 0.1667, 0.421], ["C", 0.8333, 0.5, 0.421], ["C", 0.0, 0.8333, 0.421], ["C", 0.0, 0.3333, 0.421], ["Si", 0.1667, 0.6667, 0.3844], ["Si", 0.3333, 0.0, 0.3844], ["Si", 0.1667, 0.1667, 0.3844], ["Si", 0.3333, 0.5, 0.3844], ["Si", 0.5, 0.8333, 0.3844], ["Si", 0.5, 0.3333, 0.3844], ["Si", 0.6667, 0.6667, 0.3844], ["Si", 0.8333, 0.0, 0.3844], ["Si", 0.6667, 0.1667, 0.3844], ["Si", 0.8333, 0.5, 0.3844], ["Si", 0.0, 0.8333, 0.3844], ["Si", 0.0, 0.3333, 0.3844], ["C", 1.0, 0.5, 0.3724], ["C", 0.1667, 0.8333, 0.3724], ["C", 0.0, 0.0, 0.3724], ["C", 0.1667, 0.3333, 0.3724], ["C", 0.3333, 0.6667, 0.3724], ["C", 0.3333, 0.1667, 0.3724], ["C", 0.5, 0.5, 0.3724], ["C", 0.6667, 0.8333, 0.3724], ["C", 0.5, 1.0, 0.3724], ["C", 0.6667, 0.3333, 0.3724], ["C", 0.8333, 0.6667, 0.3724], ["C", 0.8333, 0.1667, 0.3724], ["Si", 1.0, 0.5, 0.3357], ["Si", 0.1667, 0.8333, 0.3357], ["Si", 0.0, 0.0, 0.3357], ["Si", 0.1667, 0.3333, 0.3357], ["Si", 0.3333, 0.6667, 0.3357], ["Si", 0.3333, 0.1667, 0.3357], ["Si", 0.5, 0.5, 0.3357], ["Si", 0.6667, 0.8333, 0.3357], ["Si", 0.5, 1.0, 0.3357], ["Si", 0.6667, 0.3333, 0.3357], ["Si", 0.8333, 0.6667, 0.3357], ["Si", 0.8333, 0.1667, 0.3357], ["C", 0.1667, 0.6667, 0.3235], ["C", 0.3333, 0.0, 0.3235], ["C", 0.1667, 0.1667, 0.3235], ["C", 0.3333, 0.5, 0.3235], ["C", 0.5, 0.8333, 0.3235], ["C", 0.5, 0.3333, 0.3235], ["C", 0.6667, 0.6667, 0.3235], ["C", 0.8333, 0.0, 0.3235], ["C", 0.6667, 0.1667, 0.3235], ["C", 0.8333, 0.5, 0.3235], ["C", 0.0, 0.8333, 0.3235], ["C", 0.0, 0.3333, 0.3235], ["H", 0.1667, 0.6667, 0.3027], ["H", 0.3333, 0.0, 0.3027], ["H", 0.1667, 0.1667, 0.3027], ["H", 0.3333, 0.5, 0.3027], ["H", 0.5, 0.8333, 0.3027], ["H", 0.5, 0.3333, 0.3027], ["H", 0.6667, 0.6667, 0.3027], ["H", 0.8333, 0.0, 0.3027], ["H", 0.6667, 0.1667, 0.3027], ["H", 0.8333, 0.5, 0.3027], ["H", 0.0, 0.8333, 0.3027], ["H", 0.0, 0.3333, 0.3027], ["Si", 0.0032, 0.5016, 0.9996], ["Si", 0.1643, 0.8298, 0.9986], ["Si", 0.9966, 0.9982, 0.9988], ["Si", 0.1689, 0.335, 0.9982], ["Si", 0.3317, 0.6706, 0.9983], ["Si", 0.3326, 0.1688, 0.999], ["Si", 0.5029, 0.4993, 0.9991], ["Si", 0.665, 0.835, 0.9999], ["Si", 0.4965, 0.0015, 0.9989], ["Si", 0.6664, 0.3338, 0.0001], ["Si", 0.8339, 0.6656, 0.0093], ["Si", 0.8327, 0.1651, 0.9974], ["C", 0.166, 0.6671, 0.0123], ["C", 0.3287, 0.9994, 0.0115], ["C", 0.1647, 0.1656, 0.0113], ["C", 0.3365, 0.503, 0.011], ["C", 0.4985, 0.8346, 0.0119], ["C", 0.5, 0.3333, 0.0122], ["C", 0.6665, 0.6669, 0.0127], ["C", 0.8327, 0.0005, 0.0118], ["C", 0.6674, 0.1675, 0.0114], ["C", 0.8344, 0.4984, 0.013], ["C", 0.0008, 0.834, 0.0126], ["C", 0.9998, 0.3327, 0.011], ["Si", 0.1675, 0.6669, 0.0485], ["Si", 0.3326, 0.9998, 0.0481], ["Si", 0.1662, 0.1669, 0.048], ["Si", 0.3335, 0.5003, 0.0479], ["Si", 0.4995, 0.8339, 0.0482], ["Si", 0.499, 0.3324, 0.0485], ["Si", 0.6653, 0.6667, 0.0497], ["Si", 0.8334, 0.0013, 0.0482], ["Si", 0.6667, 0.1662, 0.0481], ["Si", 0.8337, 0.4984, 0.0498], ["Si", 0.0016, 0.835, 0.0495], ["Si", 0.0002, 0.3327, 0.0479], ["C", 0.1667, 0.5, 0.0608], ["C", 0.3333, 0.8333, 0.0608], ["C", 0.1667, 1.0, 0.0608], ["C", 0.3333, 0.3333, 0.0608], ["C", 0.5, 0.6667, 0.0608], ["C", 0.5, 0.1667, 0.0608], ["C", 0.6667, 0.5, 0.0608], ["C", 0.8333, 0.8333, 0.0608], ["C", 0.6667, 1.0, 0.0608], ["C", 0.8333, 0.3333, 0.0608], ["C", 0.0, 0.6667, 0.0608], ["C", 0.0, 0.1667, 0.0608], ["Si", 0.1667, 0.5, 0.0975], ["Si", 0.3333, 0.8333, 0.0975], ["Si", 0.1667, 1.0, 0.0975], ["Si", 0.3333, 0.3333, 0.0975], ["Si", 0.5, 0.6667, 0.0975], ["Si", 0.5, 0.1667, 0.0975], ["Si", 0.6667, 0.5, 0.0975], ["Si", 0.8333, 0.8333, 0.0975], ["Si", 0.6667, 1.0, 0.0975], ["Si", 0.8333, 0.3333, 0.0975], ["Si", 0.0, 0.6667, 0.0975], ["Si", 0.0, 0.1667, 0.0975], ["C", 0.1667, 0.6667, 0.1097], ["C", 0.3333, 0.0, 0.1097], ["C", 0.1667, 0.1667, 0.1097], ["C", 0.3333, 0.5, 0.1097], ["C", 0.5, 0.8333, 0.1097], ["C", 0.5, 0.3333, 0.1097], ["C", 0.6667, 0.6667, 0.1097], ["C", 0.8333, 0.0, 0.1097], ["C", 0.6667, 0.1667, 0.1097], ["C", 0.8333, 0.5, 0.1097], ["C", 0.0, 0.8333, 0.1097], ["C", 0.0, 0.3333, 0.1097], ["Si", 0.1667, 0.6667, 0.1463], ["Si", 0.3333, 0.0, 0.1463], ["Si", 0.1667, 0.1667, 0.1463], ["Si", 0.3333, 0.5, 0.1463], ["Si", 0.5, 0.8333, 0.1463], ["Si", 0.5, 0.3333, 0.1463], ["Si", 0.6667, 0.6667, 0.1463], ["Si", 0.8333, 0.0, 0.1463], ["Si", 0.6667, 0.1667, 0.1463], ["Si", 0.8333, 0.5, 0.1463], ["Si", 0.0, 0.8333, 0.1463], ["Si", 0.0, 0.3333, 0.1463], ["C", 1.0, 0.5, 0.1584], ["C", 0.1667, 0.8333, 0.1584], ["C", 0.0, 0.0, 0.1584], ["C", 0.1667, 0.3333, 0.1584], ["C", 0.3333, 0.6667, 0.1584], ["C", 0.3333, 0.1667, 0.1584], ["C", 0.5, 0.5, 0.1584], ["C", 0.6667, 0.8333, 0.1584], ["C", 0.5, 1.0, 0.1584], ["C", 0.6667, 0.3333, 0.1584], ["C", 0.8333, 0.6667, 0.1584], ["C", 0.8333, 0.1667, 0.1584], ["Si", 1.0, 0.5, 0.195], ["Si", 0.1667, 0.8333, 0.195], ["Si", 0.0, 0.0, 0.195], ["Si", 0.1667, 0.3333, 0.195], ["Si", 0.3333, 0.6667, 0.195], ["Si", 0.3333, 0.1667, 0.195], ["Si", 0.5, 0.5, 0.195], ["Si", 0.6667, 0.8333, 0.195], ["Si", 0.5, 1.0, 0.195], ["Si", 0.6667, 0.3333, 0.195], ["Si", 0.8333, 0.6667, 0.195], ["Si", 0.8333, 0.1667, 0.195], ["C", 0.1667, 0.6667, 0.2073], ["C", 0.3333, 0.0, 0.2073], ["C", 0.1667, 0.1667, 0.2073], ["C", 0.3333, 0.5, 0.2073], ["C", 0.5, 0.8333, 0.2073], ["C", 0.5, 0.3333, 0.2073], ["C", 0.6667, 0.6667, 0.2073], ["C", 0.8333, 0.0, 0.2073], ["C", 0.6667, 0.1667, 0.2073], ["C", 0.8333, 0.5, 0.2073], ["C", 0.0, 0.8333, 0.2073], ["C", 0.0, 0.3333, 0.2073], ["H", 0.1667, 0.6667, 0.228], ["H", 0.3333, 0.0, 0.228], ["H", 0.1667, 0.1667, 0.228], ["H", 0.3333, 0.5, 0.228], ["H", 0.5, 0.8333, 0.228], ["H", 0.5, 0.3333, 0.228], ["H", 0.6667, 0.6667, 0.228], ["H", 0.8333, 0.0, 0.228], ["H", 0.6667, 0.1667, 0.228], ["H", 0.8333, 0.5, 0.228], ["H", 0.0, 0.8333, 0.228], ["H", 0.0, 0.3333, 0.228], ["Sr", 0.7759, 0.2004, 0.7932], ["O", 0.508, 0.0182, 0.5643], ["O", 0.208, 0.739, 0.8486], ["Sr", 0.6461, 0.1706, 0.8776], ["O", 0.6785, 0.7834, 0.9119], ["Sr", 0.8143, 0.7397, 0.9484], ["Sr", 0.153, 0.9468, 0.711], ["O", 0.1007, 0.452, 0.9184], ["In", 0.1211, 0.6516, 0.9395], ["O", 0.5404, 0.5121, 0.8458], ["Sr", 0.6948, 0.5795, 0.8871], ["O", 0.8301, 0.1577, 0.9657], ["Sr", 0.3994, 0.5334, 0.7492], ["O", 0.986, 0.9751, 0.9679], ["In", 0.0855, 0.5952, 0.7075], ["O", 0.9922, 0.5061, 0.9685], ["In", 0.5967, 0.8678, 0.7725], ["O", 0.5947, 0.9095, 0.8589], ["Sr", 0.3528, 0.5241, 0.9396], ["Sr", 0.5252, 0.1298, 0.6413], ["Sr", 0.7114, 0.0305, 0.5926], ["O", 0.6897, 0.088, 0.6754], ["O", 0.5712, 0.201, 0.9191], ["O", 0.8257, 0.6613, 0.5634], ["O", 0.339, 0.2834, 0.8002], ["O", 0.1427, 0.818, 0.9674], ["O", 0.0235, 0.6094, 0.7824], ["Sr", 0.1288, 0.1265, 0.6509], ["O", 0.2269, 0.773, 0.6852], ["O", 0.4964, 0.99, 0.7839], ["O", 0.8622, 0.3887, 0.8649], ["Sr", 0.445, 0.1854, 0.764], ["O", 0.7907, 0.9733, 0.793], ["Sr", 0.8996, 0.3013, 0.6475], ["Sr", 0.017, 0.7455, 0.6514], ["Sr", 0.836, 0.3428, 0.9366], ["O", 0.6776, 0.3639, 0.7975], ["O", 0.9347, 0.1156, 0.6263], ["O", 0.9434, 0.9372, 0.6854], ["In", 0.5176, 0.3298, 0.9439], ["O", 0.995, 0.3903, 0.6922], ["Sr", 0.2498, 0.2282, 0.5932], ["O", 0.6628, 0.8201, 0.9691], ["O", 0.5525, 0.4278, 0.7353], ["O", 0.1869, 0.3497, 0.5621], ["Sr", 0.2951, 0.4651, 0.82], ["Sr", 0.5467, 0.4872, 0.6435], ["O", 0.1442, 0.8399, 0.5629], ["In", 0.4452, 0.2852, 0.7043], ["Sr", 0.0243, 0.2016, 0.7118], ["Sr", 0.621, 0.9555, 0.9394], ["Sr", 0.4896, 0.8814, 0.7008], ["O", 0.048, 0.5625, 0.6285], ["In", 0.7765, 0.9318, 0.8822], ["In", 0.5224, 0.3406, 0.8233], ["O", 0.2771, 0.7888, 0.9123], ["O", 0.5419, 0.6944, 0.6765], ["Sr", 0.6788, 0.7725, 0.8266], ["Sr", 0.3089, 0.0001, 0.9367], ["O", 0.4689, 0.6749, 0.7935], ["Sr", 0.3009, 0.8419, 0.5929], ["Sr", 0.9576, 0.862, 0.5915], ["O", 0.3406, 0.1837, 0.9673], ["Sr", 0.49, 0.6365, 0.5899], ["Sr", 0.3046, 0.6341, 0.6488], ["Sr", 0.7331, 0.7179, 0.7057], ["O", 0.7854, 0.6872, 0.6284], ["O", 0.9922, 0.508, 0.5634], ["Sr", 0.8369, 0.5158, 0.5979], ["O", 0.9355, 0.6586, 0.7181], ["O", 0.5915, 0.3416, 0.6744], ["O", 0.4625, 0.1676, 0.8493], ["O", 0.2119, 0.4126, 0.8654], ["Sr", 0.3255, 0.2603, 0.8789], ["O", 0.8551, 0.1395, 0.8991], ["In", 0.0607, 0.4441, 0.7651], ["O", 0.234, 0.2036, 0.6951], ["O", 0.4945, 0.8471, 0.6231], ["Sr", 0.4172, 0.938, 0.8301], ["O", 0.5273, 0.5071, 0.9678], ["O", 0.4883, 0.2868, 0.6115], ["O", 0.4878, 0.0056, 0.9681], ["O", 0.8477, 0.1961, 0.562], ["O", 0.0157, 0.0394, 0.5626], ["O", 0.7342, 0.2551, 0.613], ["O", 0.6721, 0.8345, 0.564], ["O", 0.3466, 0.1593, 0.5609], ["Sr", 0.0801, 0.8248, 0.8843], ["Sr", 0.9931, 0.5411, 0.8271], ["Sr", 0.7282, 0.2739, 0.7056], ["Sr", 0.3427, 0.6827, 0.8792], ["O", 0.1474, 0.3163, 0.7514], ["O", 0.929, 0.6425, 0.9185], ["O", 0.3323, 0.6772, 0.5639], ["O", 0.2189, 0.619, 0.7396], ["O", 0.1629, 0.0595, 0.9049], ["Sr", 0.7306, 0.8976, 0.6506], ["In", 0.017, 0.3558, 0.8825], ["In", 0.5617, 0.2559, 0.576], ["O", 0.852, 0.8146, 0.8623], ["O", 0.1771, 0.3379, 0.9672], ["O", 0.4557, 0.1026, 0.7188], ["O", 0.3018, 0.4344, 0.6263], ["O", 0.185, 0.0035, 0.758], ["O", 0.6824, 0.3571, 0.9689], ["Sr", 0.8009, 0.5221, 0.7585], ["O", 0.5941, 0.7937, 0.736], ["O", 0.476, 0.4249, 0.9124], ["Sr", 0.2312, 0.8117, 0.7671], ["O", 0.8441, 0.3202, 0.7505], ["Sr", 0.0445, 0.1543, 0.9364], ["Sr", 0.0904, 0.1289, 0.783], ["Sr", 0.0404, 0.3694, 0.5918], ["O", 0.0416, 0.3603, 0.8038], ["O", 0.501, 0.4736, 0.5624], ["O", 0.319, 0.6775, 0.9671], ["O", 0.1687, 0.9599, 0.6264]]}, "structure_after_r2scan": {"lattice_angstrom": [[9.228, 5.328, 0.0], [-9.228, 5.328, 0.0], [0.0, 0.0, 51.635]], "sites_fractional": [["Si", 0.0004, 0.5046, 0.5325], ["Si", 0.1631, 0.836, 0.5324], ["Si", 0.0044, 0.0103, 0.5326], ["Si", 0.1724, 0.339, 0.5313], ["Si", 0.3338, 0.67, 0.5329], ["Si", 0.3344, 0.1652, 0.5301], ["Si", 0.5, 0.4952, 0.532], ["Si", 0.6706, 0.8351, 0.5327], ["Si", 0.5034, 0.0028, 0.5325], ["Si", 0.6669, 0.3335, 0.5303], ["Si", 0.8323, 0.6676, 0.533], ["Si", 0.8395, 0.1749, 0.5316], ["C", 0.165, 0.6679, 0.5192], ["C", 0.3324, 0.9959, 0.5186], ["C", 0.1686, 0.1688, 0.5182], ["C", 0.3357, 0.5039, 0.5188], ["C", 0.5003, 0.8343, 0.5197], ["C", 0.4989, 0.3307, 0.5175], ["C", 0.664, 0.6646, 0.5192], ["C", 0.8329, 0.0015, 0.519], ["C", 0.667, 0.1658, 0.5184], ["C", 0.8324, 0.501, 0.5188], ["C", 0.9951, 0.8347, 0.5192], ["C", 0.0031, 0.3376, 0.5184], ["Si", 0.1671, 0.6673, 0.4827], ["Si", 0.3338, 0.9994, 0.4823], ["Si", 0.1673, 0.1674, 0.4822], ["Si", 0.3346, 0.5016, 0.4825], ["Si", 0.5007, 0.834, 0.4828], ["Si", 0.5003, 0.3336, 0.4817], ["Si", 0.6669, 0.6669, 0.4827], ["Si", 0.8339, 0.0006, 0.4826], ["Si", 0.6671, 0.1667, 0.4822], ["Si", 0.8335, 0.5005, 0.4824], ["Si", 0.9995, 0.8341, 0.4827], ["Si", 0.0013, 0.335, 0.4824], ["C", 0.1667, 0.5, 0.4699], ["C", 0.3333, 0.8333, 0.4699], ["C", 0.1667, 1.0, 0.4699], ["C", 0.3333, 0.3333, 0.4699], ["C", 0.5, 0.6667, 0.4699], ["C", 0.5, 0.1667, 0.4699], ["C", 0.6667, 0.5, 0.4699], ["C", 0.8333, 0.8333, 0.4699], ["C", 0.6667, 1.0, 0.4699], ["C", 0.8333, 0.3333, 0.4699], ["C", 0.0, 0.6667, 0.4699], ["C", 0.0, 0.1667, 0.4699], ["Si", 0.1667, 0.5, 0.4332], ["Si", 0.3333, 0.8333, 0.4332], ["Si", 0.1667, 1.0, 0.4332], ["Si", 0.3333, 0.3333, 0.4332], ["Si", 0.5, 0.6667, 0.4332], ["Si", 0.5, 0.1667, 0.4332], ["Si", 0.6667, 0.5, 0.4332], ["Si", 0.8333, 0.8333, 0.4332], ["Si", 0.6667, 1.0, 0.4332], ["Si", 0.8333, 0.3333, 0.4332], ["Si", 0.0, 0.6667, 0.4332], ["Si", 0.0, 0.1667, 0.4332], ["C", 0.1667, 0.6667, 0.421], ["C", 0.3333, 0.0, 0.421], ["C", 0.1667, 0.1667, 0.421], ["C", 0.3333, 0.5, 0.421], ["C", 0.5, 0.8333, 0.421], ["C", 0.5, 0.3333, 0.421], ["C", 0.6667, 0.6667, 0.421], ["C", 0.8333, 0.0, 0.421], ["C", 0.6667, 0.1667, 0.421], ["C", 0.8333, 0.5, 0.421], ["C", 0.0, 0.8333, 0.421], ["C", 0.0, 0.3333, 0.421], ["Si", 0.1667, 0.6667, 0.3844], ["Si", 0.3333, 0.0, 0.3844], ["Si", 0.1667, 0.1667, 0.3844], ["Si", 0.3333, 0.5, 0.3844], ["Si", 0.5, 0.8333, 0.3844], ["Si", 0.5, 0.3333, 0.3844], ["Si", 0.6667, 0.6667, 0.3844], ["Si", 0.8333, 0.0, 0.3844], ["Si", 0.6667, 0.1667, 0.3844], ["Si", 0.8333, 0.5, 0.3844], ["Si", 0.0, 0.8333, 0.3844], ["Si", 0.0, 0.3333, 0.3844], ["C", 1.0, 0.5, 0.3724], ["C", 0.1667, 0.8333, 0.3724], ["C", 0.0, 0.0, 0.3724], ["C", 0.1667, 0.3333, 0.3724], ["C", 0.3333, 0.6667, 0.3724], ["C", 0.3333, 0.1667, 0.3724], ["C", 0.5, 0.5, 0.3724], ["C", 0.6667, 0.8333, 0.3724], ["C", 0.5, 1.0, 0.3724], ["C", 0.6667, 0.3333, 0.3724], ["C", 0.8333, 0.6667, 0.3724], ["C", 0.8333, 0.1667, 0.3724], ["Si", 1.0, 0.5, 0.3357], ["Si", 0.1667, 0.8333, 0.3357], ["Si", 0.0, 0.0, 0.3357], ["Si", 0.1667, 0.3333, 0.3357], ["Si", 0.3333, 0.6667, 0.3357], ["Si", 0.3333, 0.1667, 0.3357], ["Si", 0.5, 0.5, 0.3357], ["Si", 0.6667, 0.8333, 0.3357], ["Si", 0.5, 1.0, 0.3357], ["Si", 0.6667, 0.3333, 0.3357], ["Si", 0.8333, 0.6667, 0.3357], ["Si", 0.8333, 0.1667, 0.3357], ["C", 0.1667, 0.6667, 0.3235], ["C", 0.3333, 0.0, 0.3235], ["C", 0.1667, 0.1667, 0.3235], ["C", 0.3333, 0.5, 0.3235], ["C", 0.5, 0.8333, 0.3235], ["C", 0.5, 0.3333, 0.3235], ["C", 0.6667, 0.6667, 0.3235], ["C", 0.8333, 0.0, 0.3235], ["C", 0.6667, 0.1667, 0.3235], ["C", 0.8333, 0.5, 0.3235], ["C", 0.0, 0.8333, 0.3235], ["C", 0.0, 0.3333, 0.3235], ["H", 0.1667, 0.6667, 0.3027], ["H", 0.3333, 0.0, 0.3027], ["H", 0.1667, 0.1667, 0.3027], ["H", 0.3333, 0.5, 0.3027], ["H", 0.5, 0.8333, 0.3027], ["H", 0.5, 0.3333, 0.3027], ["H", 0.6667, 0.6667, 0.3027], ["H", 0.8333, 0.0, 0.3027], ["H", 0.6667, 0.1667, 0.3027], ["H", 0.8333, 0.5, 0.3027], ["H", 0.0, 0.8333, 0.3027], ["H", 0.0, 0.3333, 0.3027], ["Si", 0.0023, 0.4996, 0.0001], ["Si", 0.1631, 0.8283, 0.9988], ["Si", 0.9948, 0.9965, 0.9991], ["Si", 0.1695, 0.335, 0.9983], ["Si", 0.3308, 0.6696, 0.9987], ["Si", 0.3311, 0.1661, 0.9989], ["Si", 0.5039, 0.4979, 0.9996], ["Si", 0.6644, 0.8323, 0.0003], ["Si", 0.4983, 0.0002, 0.9988], ["Si", 0.6666, 0.3322, 0.0002], ["Si", 0.8337, 0.6643, 0.0096], ["Si", 0.834, 0.165, 0.9979], ["C", 0.1653, 0.666, 0.0124], ["C", 0.3295, 0.9981, 0.0111], ["C", 0.1642, 0.1647, 0.0111], ["C", 0.3371, 0.5028, 0.0109], ["C", 0.4983, 0.8334, 0.0119], ["C", 0.4992, 0.3307, 0.0121], ["C", 0.6664, 0.6653, 0.0131], ["C", 0.8318, 0.9992, 0.012], ["C", 0.6678, 0.1665, 0.0114], ["C", 0.8338, 0.497, 0.0131], ["C", 0.0004, 0.833, 0.0126], ["C", 0.0007, 0.3321, 0.0112], ["Si", 0.1673, 0.6667, 0.0485], ["Si", 0.3328, 0.9994, 0.048], ["Si", 0.1659, 0.1666, 0.0479], ["Si", 0.3337, 0.5003, 0.0479], ["Si", 0.4994, 0.8338, 0.0483], ["Si", 0.4987, 0.3318, 0.0485], ["Si", 0.6654, 0.6665, 0.0499], ["Si", 0.8331, 0.0011, 0.0483], ["Si", 0.6666, 0.1659, 0.0481], ["Si", 0.8335, 0.4982, 0.05], ["Si", 0.0014, 0.8346, 0.0497], ["Si", 0.0005, 0.3327, 0.048], ["C", 0.1667, 0.5, 0.0608], ["C", 0.3333, 0.8333, 0.0608], ["C", 0.1667, 1.0, 0.0608], ["C", 0.3333, 0.3333, 0.0608], ["C", 0.5, 0.6667, 0.0608], ["C", 0.5, 0.1667, 0.0608], ["C", 0.6667, 0.5, 0.0608], ["C", 0.8333, 0.8333, 0.0608], ["C", 0.6667, 1.0, 0.0608], ["C", 0.8333, 0.3333, 0.0608], ["C", 0.0, 0.6667, 0.0608], ["C", 0.0, 0.1667, 0.0608], ["Si", 0.1667, 0.5, 0.0975], ["Si", 0.3333, 0.8333, 0.0975], ["Si", 0.1667, 1.0, 0.0975], ["Si", 0.3333, 0.3333, 0.0975], ["Si", 0.5, 0.6667, 0.0975], ["Si", 0.5, 0.1667, 0.0975], ["Si", 0.6667, 0.5, 0.0975], ["Si", 0.8333, 0.8333, 0.0975], ["Si", 0.6667, 1.0, 0.0975], ["Si", 0.8333, 0.3333, 0.0975], ["Si", 0.0, 0.6667, 0.0975], ["Si", 0.0, 0.1667, 0.0975], ["C", 0.1667, 0.6667, 0.1097], ["C", 0.3333, 0.0, 0.1097], ["C", 0.1667, 0.1667, 0.1097], ["C", 0.3333, 0.5, 0.1097], ["C", 0.5, 0.8333, 0.1097], ["C", 0.5, 0.3333, 0.1097], ["C", 0.6667, 0.6667, 0.1097], ["C", 0.8333, 0.0, 0.1097], ["C", 0.6667, 0.1667, 0.1097], ["C", 0.8333, 0.5, 0.1097], ["C", 0.0, 0.8333, 0.1097], ["C", 0.0, 0.3333, 0.1097], ["Si", 0.1667, 0.6667, 0.1463], ["Si", 0.3333, 0.0, 0.1463], ["Si", 0.1667, 0.1667, 0.1463], ["Si", 0.3333, 0.5, 0.1463], ["Si", 0.5, 0.8333, 0.1463], ["Si", 0.5, 0.3333, 0.1463], ["Si", 0.6667, 0.6667, 0.1463], ["Si", 0.8333, 0.0, 0.1463], ["Si", 0.6667, 0.1667, 0.1463], ["Si", 0.8333, 0.5, 0.1463], ["Si", 0.0, 0.8333, 0.1463], ["Si", 0.0, 0.3333, 0.1463], ["C", 1.0, 0.5, 0.1584], ["C", 0.1667, 0.8333, 0.1584], ["C", 0.0, 0.0, 0.1584], ["C", 0.1667, 0.3333, 0.1584], ["C", 0.3333, 0.6667, 0.1584], ["C", 0.3333, 0.1667, 0.1584], ["C", 0.5, 0.5, 0.1584], ["C", 0.6667, 0.8333, 0.1584], ["C", 0.5, 1.0, 0.1584], ["C", 0.6667, 0.3333, 0.1584], ["C", 0.8333, 0.6667, 0.1584], ["C", 0.8333, 0.1667, 0.1584], ["Si", 1.0, 0.5, 0.195], ["Si", 0.1667, 0.8333, 0.195], ["Si", 0.0, 0.0, 0.195], ["Si", 0.1667, 0.3333, 0.195], ["Si", 0.3333, 0.6667, 0.195], ["Si", 0.3333, 0.1667, 0.195], ["Si", 0.5, 0.5, 0.195], ["Si", 0.6667, 0.8333, 0.195], ["Si", 0.5, 1.0, 0.195], ["Si", 0.6667, 0.3333, 0.195], ["Si", 0.8333, 0.6667, 0.195], ["Si", 0.8333, 0.1667, 0.195], ["C", 0.1667, 0.6667, 0.2073], ["C", 0.3333, 0.0, 0.2073], ["C", 0.1667, 0.1667, 0.2073], ["C", 0.3333, 0.5, 0.2073], ["C", 0.5, 0.8333, 0.2073], ["C", 0.5, 0.3333, 0.2073], ["C", 0.6667, 0.6667, 0.2073], ["C", 0.8333, 0.0, 0.2073], ["C", 0.6667, 0.1667, 0.2073], ["C", 0.8333, 0.5, 0.2073], ["C", 0.0, 0.8333, 0.2073], ["C", 0.0, 0.3333, 0.2073], ["H", 0.1667, 0.6667, 0.228], ["H", 0.3333, 0.0, 0.228], ["H", 0.1667, 0.1667, 0.228], ["H", 0.3333, 0.5, 0.228], ["H", 0.5, 0.8333, 0.228], ["H", 0.5, 0.3333, 0.228], ["H", 0.6667, 0.6667, 0.228], ["H", 0.8333, 0.0, 0.228], ["H", 0.6667, 0.1667, 0.228], ["H", 0.8333, 0.5, 0.228], ["H", 0.0, 0.8333, 0.228], ["H", 0.0, 0.3333, 0.228], ["Sr", 0.7624, 0.1593, 0.7939], ["O", 0.5101, 0.0163, 0.5644], ["O", 0.1976, 0.7028, 0.8489], ["Sr", 0.6378, 0.1402, 0.8789], ["O", 0.6705, 0.759, 0.9136], ["Sr", 0.8167, 0.7309, 0.9502], ["Sr", 0.1472, 0.9135, 0.7126], ["O", 0.1105, 0.4484, 0.9161], ["In", 0.1255, 0.647, 0.9413], ["O", 0.5352, 0.475, 0.8464], ["Sr", 0.6904, 0.5522, 0.8897], ["O", 0.8355, 0.1591, 0.9661], ["Sr", 0.3846, 0.4945, 0.7489], ["O", 0.9814, 0.9712, 0.9681], ["In", 0.08, 0.5655, 0.709], ["O", 0.991, 0.5012, 0.9688], ["In", 0.5829, 0.8256, 0.7736], ["O", 0.5902, 0.8778, 0.8593], ["Sr", 0.3679, 0.5315, 0.9411], ["Sr", 0.5401, 0.1154, 0.6418], ["Sr", 0.7238, 0.0273, 0.5932], ["O", 0.6959, 0.0651, 0.6774], ["O", 0.5746, 0.2038, 0.9184], ["O", 0.8229, 0.6566, 0.5639], ["O", 0.325, 0.2378, 0.8018], ["O", 0.1401, 0.8158, 0.9673], ["O", 0.0083, 0.5678, 0.7841], ["Sr", 0.1241, 0.0827, 0.6523], ["O", 0.2219, 0.7443, 0.6871], ["O", 0.4829, 0.9476, 0.7851], ["O", 0.8543, 0.3513, 0.8657], ["Sr", 0.4338, 0.148, 0.765], ["O", 0.7796, 0.9317, 0.7932], ["Sr", 0.9163, 0.2844, 0.6485], ["Sr", 0.012, 0.7121, 0.6526], ["Sr", 0.8387, 0.3429, 0.9367], ["O", 0.6614, 0.3198, 0.7976], ["O", 0.9432, 0.0922, 0.6271], ["O", 0.9384, 0.9083, 0.687], ["In", 0.5156, 0.3238, 0.9449], ["O", 0.991, 0.3618, 0.6936], ["Sr", 0.2573, 0.2376, 0.5935], ["O", 0.6602, 0.811, 0.9695], ["O", 0.5409, 0.3923, 0.7363], ["O", 0.1827, 0.3454, 0.5621], ["Sr", 0.2846, 0.4236, 0.8202], ["Sr", 0.5463, 0.4699, 0.6442], ["O", 0.1463, 0.836, 0.5631], ["In", 0.4387, 0.252, 0.7047], ["Sr", 0.0128, 0.1638, 0.7119], ["Sr", 0.6425, 0.9605, 0.9407], ["Sr", 0.4894, 0.8587, 0.702], ["O", 0.0507, 0.5402, 0.6296], ["In", 0.7669, 0.9003, 0.8834], ["In", 0.5119, 0.3009, 0.8243], ["O", 0.2676, 0.777, 0.912], ["O", 0.5422, 0.6758, 0.6767], ["Sr", 0.6687, 0.7333, 0.8281], ["Sr", 0.3168, 0.9922, 0.9371], ["O", 0.458, 0.6315, 0.7939], ["Sr", 0.3065, 0.8459, 0.5935], ["Sr", 0.9636, 0.8538, 0.5924], ["O", 0.3349, 0.1759, 0.9669], ["Sr", 0.4927, 0.6377, 0.5903], ["Sr", 0.3119, 0.6297, 0.6488], ["Sr", 0.7258, 0.6881, 0.7067], ["O", 0.7868, 0.6672, 0.6292], ["O", 0.9889, 0.5063, 0.5634], ["Sr", 0.8285, 0.5005, 0.5986], ["O", 0.9236, 0.6212, 0.7192], ["O", 0.5866, 0.3172, 0.6752], ["O", 0.454, 0.1312, 0.8505], ["O", 0.1971, 0.3742, 0.8647], ["Sr", 0.3251, 0.2388, 0.8797], ["O", 0.852, 0.11, 0.9003], ["In", 0.0454, 0.4023, 0.7659], ["O", 0.2274, 0.1711, 0.6957], ["O", 0.5032, 0.8494, 0.624], ["Sr", 0.4104, 0.9025, 0.832], ["O", 0.5324, 0.5046, 0.9682], ["O", 0.4877, 0.2656, 0.6123], ["O", 0.4955, 0.0028, 0.9678], ["O", 0.8463, 0.1938, 0.5621], ["O", 0.0118, 0.0312, 0.5633], ["O", 0.7522, 0.2487, 0.6152], ["O", 0.6712, 0.832, 0.5638], ["O", 0.3437, 0.1552, 0.5611], ["Sr", 0.0749, 0.8035, 0.8856], ["Sr", 0.9866, 0.5002, 0.8287], ["Sr", 0.7277, 0.2514, 0.7065], ["Sr", 0.314, 0.6396, 0.8817], ["O", 0.1337, 0.2752, 0.752], ["O", 0.9182, 0.6204, 0.9193], ["O", 0.3316, 0.6752, 0.5642], ["O", 0.2051, 0.5806, 0.7417], ["O", 0.1624, 0.0395, 0.9055], ["Sr", 0.7325, 0.8798, 0.6518], ["In", 0.0081, 0.3192, 0.8836], ["In", 0.5581, 0.2447, 0.5758], ["O", 0.8437, 0.7842, 0.8636], ["O", 0.1817, 0.342, 0.9672], ["O", 0.448, 0.0702, 0.7193], ["O", 0.3236, 0.4471, 0.6242], ["O", 0.1741, 0.9633, 0.7593], ["O", 0.6835, 0.3533, 0.9689], ["Sr", 0.7871, 0.486, 0.7603], ["O", 0.5817, 0.7578, 0.7366], ["O", 0.4621, 0.4085, 0.9132], ["Sr", 0.218, 0.7713, 0.7696], ["O", 0.8299, 0.2817, 0.7516], ["Sr", 0.0638, 0.1522, 0.9376], ["Sr", 0.0764, 0.0889, 0.784], ["Sr", 0.0405, 0.3728, 0.5916], ["O", 0.0295, 0.317, 0.8041], ["O", 0.4954, 0.47, 0.5627], ["O", 0.3158, 0.6762, 0.9673], ["O", 0.1641, 0.9218, 0.6271]]}, "definitions": "The barrier for holes is the channel's valence edge less the insulator's, and that for electrons is the insulator's conduction edge less the channel's. By our own rule, the glass's valence edge passes over one filled level for every 20 anions, which in oxides usually puts it 0.2 to 0.7 eV under the highest, and with nitrogen can put it further. Its conduction edge passes over up to as many empty levels that are spread over fewer than ten atoms.", "run_times": ["r²SCAN and HSE06 on the channel's crystal (8 atoms): 8 s on 16 vCPUs (Intel Xeon).", "melt, quench and vibrations of the glass with PET-MAD, 6 runs (105 atoms): 1,343 to 1,668 s each on 4 vCPUs (AMD EPYC).", "r²SCAN relaxation of the glass in the DFT code, 6 runs (105 atoms): 202 to 889 s each on 16 vCPUs (AMD EPYC, Intel Xeon).", "levels of the glass in the DFT code, once with HSE06 and twice with dielectric-dependent PBE0, 6 runs (105 atoms): 339 to 580 s each on 16 vCPUs (AMD EPYC, Intel Xeon).", "melt and quench of the insulator on the channel with PET-MAD, 10 runs (285 atoms): 928 to 1,990 s each on 16 vCPUs (AMD EPYC).", "r²SCAN relaxation of the stack in the DFT code, 10 runs (381 atoms): 264 to 814 s each on 16 vCPUs (AMD EPYC, Intel Xeon)."]}